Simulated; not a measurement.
{"material": "amorphous Al₀.₅B₀.₅O₀.₃₃N₀.₇₈ on Si", "family": "amorphous insulators on silicon, germanium and other cubic channels", "design": {"channel": "Si", "host": "Al", "guest": "B", "share": 0.5, "nitrogen": 0.7}, "what": "one periodic stack of amorphous Al₀.₅B₀.₅O₀.₃₃N₀.₇₈ and Si(001), with two interfaces", "formula": "Al39B39N70O28Si88", "method": "A stack is periodic, with two abrupt interfaces on Si(001), and has no native oxide, interlayer, hydrogen or fixed charge. The insulator has just enough extra anions to take the electrons of the faces' cut bonds. The insulator was melted and quenched between the faces by the learned potential PET-MAD, with every mass set to 25 u, under restraints that keep the channel whole, its back bonds free of anions, the anions apart and the film unpolarised. Then r²SCAN relaxed it for up to about eight steps at one k-point, with the channel's inner planes held, and lined up the two sides by the potentials at their atoms. The insulator's edges are medians over 6 cells of the glass alone, which PET-MAD quenched and r²SCAN relaxed. They are from PBE0 with 1/ε∞ of exact exchange, in one snapshot of PET-MAD's zero-point and 300 K vibrations. The channel's edges are HSE06's at r²SCAN's lattice, with the valence edge raised as spin–orbit coupling raises r²SCAN's. The code is our DFT code, but for the channel's lattice and spin–orbit shift and the glass's ε∞, which are VASP's.", "check_against_measurements": {"summary": "This method failed its check, against internal photoemission from one group on 12 channels and photoemission from seven groups on silicon. Between channels, a change in the insulator's conduction edge over the channel's valence edge was 0.68 eV off (root mean square), where 0.5 was allowed and predicting no change gives 0.70. A change of insulator was 0.69 eV off for electrons, against 0.64, and 0.87 for holes, against 0.92. Without silica, both were about twice as far off as predicting no change. Against internal photoemission, the conduction edges of insulators other than silica lay 0.5 eV too low on silicon, on average, and 0.5 eV too high on germanium. Barriers for holes were 0.7 eV too high on average, and Al₂O₃'s and HfO₂'s on silicon 0.9 to 2.3 eV too high. Nine of the alloy channels weren't compared, SiGe among them. The channel's gap, which the barrier for electrons subtracts, is unchecked, as are the density, the permittivity and the bonds.", "properties": {}}, "caveats": ["The potential feels no long-range field, and it sets where the ions near the interface end up, and so the interface's dipole. Melting eight pairs again in r²SCAN moved their mean barriers by up to 0.7 eV, and the standard errors leave that out.", "A stack has a gap if r²SCAN gives it over 0.3 eV at its one k-point. The others are averaged in, and the mean is unsound if they are the majority.", "By our own rule, a cell is partly crystallised if its cations' strongest Bragg peak is over half a perfect crystal's. Glassy ones have 0.15 to 0.4 of it, and some lie between.", "The hybrid's gaps of these glasses can miss those of real films by about 2 eV either way. Silica's is 9.9 eV against a measured 8.9 (Afanas'ev and Stesmans, 2000)."], "against_photoemission": "This very pair wasn't compared. In the check's AlN on Si, the insulator's conduction edge over the channel's valence edge is 1.70 eV below one group's measured value, and the barrier for holes is 0.53 eV below what follows from that group's gap of the insulator. Nitrogen moves the valence edge, and this design may miss by another amount.", "this_stack": {"electron_barrier_ev": 2.717, "hole_barrier_ev": 1.436, "r2scan_gap_at_one_k_point_ev": 0.069}, "mean_of_all_stacks": {"electron_barrier_ev": 2.005, "hole_barrier_ev": 2.148, "percent_with_a_gap": 60.0}, "partly_crystallised": false, "strongest_bragg_peak_of_the_cations": 0.131, "mean_atom_of_the_channel_faces": {"bonds_to_insulator_anions": 1.75, "bonds_to_insulator_cations": 0.312, "bonds_along_the_face": 0.125, "share_with_under_four_bonds": 0.062}, "largest_force_left_ev_angstrom": 0.073, "quench_ps": 13.8, "structure_from_learned_potential": {"lattice_angstrom": [[10.88, 0.0, 0.0], [0.0, 10.88, 0.0], [0.0, 0.0, 33.629]], "sites_fractional": [["Si", 0.0096, 0.0252, 0.4058], ["Si", 0.2183, 0.2127, 0.3884], ["Si", 0.0114, 0.5106, 0.4083], ["Si", 0.2215, 0.7159, 0.4147], ["Si", 0.4849, 0.037, 0.4064], ["Si", 0.7174, 0.2112, 0.4097], ["Si", 0.5578, 0.5501, 0.4057], ["Si", 0.7322, 0.7098, 0.4069], ["Si", 0.1177, 0.3804, 0.3637], ["Si", 0.379, 0.1288, 0.3548], ["Si", 0.1239, 0.8679, 0.3704], ["Si", 0.3761, 0.6249, 0.3695], ["Si", 0.6363, 0.3782, 0.3686], ["Si", 0.866, 0.1245, 0.3637], ["Si", 0.6139, 0.8738, 0.3716], ["Si", 0.8736, 0.6162, 0.3627], ["Si", 0.994, 0.2486, 0.3238], ["Si", 0.242, 0.9919, 0.3239], ["Si", 0.9997, 0.7508, 0.3255], ["Si", 0.2548, 0.5012, 0.3252], ["Si", 0.5096, 0.2634, 0.323], ["Si", 0.7433, 0.9913, 0.3258], ["Si", 0.4965, 0.7517, 0.3264], ["Si", 0.7503, 0.4954, 0.3228], ["Si", 0.125, 0.125, 0.2831], ["Si", 0.375, 0.375, 0.2831], ["Si", 0.125, 0.625, 0.2831], ["Si", 0.375, 0.875, 0.2831], ["Si", 0.625, 0.125, 0.2831], ["Si", 0.875, 0.375, 0.2831], ["Si", 0.625, 0.625, 0.2831], ["Si", 0.875, 0.875, 0.2831], ["Si", 0.0, 0.0, 0.2426], ["Si", 0.25, 0.25, 0.2426], ["Si", 0.0, 0.5, 0.2426], ["Si", 0.25, 0.75, 0.2426], ["Si", 0.5, 0.0, 0.2426], ["Si", 0.75, 0.25, 0.2426], ["Si", 0.5, 0.5, 0.2426], ["Si", 0.75, 0.75, 0.2426], ["Si", 0.125, 0.375, 0.2022], ["Si", 0.375, 0.125, 0.2022], ["Si", 0.125, 0.875, 0.2022], ["Si", 0.375, 0.625, 0.2022], ["Si", 0.625, 0.375, 0.2022], ["Si", 0.875, 0.125, 0.2022], ["Si", 0.625, 0.875, 0.2022], ["Si", 0.875, 0.625, 0.2022], ["Si", 0.0, 0.25, 0.1618], ["Si", 0.25, 0.0, 0.1618], ["Si", 0.0, 0.75, 0.1618], ["Si", 0.25, 0.5, 0.1618], ["Si", 0.5, 0.25, 0.1618], ["Si", 0.75, 0.0, 0.1618], ["Si", 0.5, 0.75, 0.1618], ["Si", 0.75, 0.5, 0.1618], ["Si", 0.125, 0.125, 0.1213], ["Si", 0.375, 0.375, 0.1213], ["Si", 0.125, 0.625, 0.1213], ["Si", 0.375, 0.875, 0.1213], ["Si", 0.625, 0.125, 0.1213], ["Si", 0.875, 0.375, 0.1213], ["Si", 0.625, 0.625, 0.1213], ["Si", 0.875, 0.875, 0.1213], ["Si", 0.9977, 0.0012, 0.0788], ["Si", 0.2485, 0.2508, 0.0808], ["Si", 0.9965, 0.5033, 0.0805], ["Si", 0.2517, 0.749, 0.0837], ["Si", 0.5001, 0.0031, 0.0807], ["Si", 0.7535, 0.2496, 0.0806], ["Si", 0.507, 0.4971, 0.0812], ["Si", 0.7528, 0.7509, 0.0778], ["Si", 0.1195, 0.3739, 0.0418], ["Si", 0.3761, 0.1309, 0.0402], ["Si", 0.1291, 0.8684, 0.0429], ["Si", 0.3819, 0.6285, 0.0454], ["Si", 0.6349, 0.3781, 0.0395], ["Si", 0.8798, 0.1366, 0.0371], ["Si", 0.631, 0.888, 0.039], ["Si", 0.8824, 0.6269, 0.0354], ["Si", 0.9881, 0.2789, 0.9929], ["Si", 0.255, 0.9927, 0.0027], ["Si", 0.0409, 0.7267, 0.9963], ["Si", 0.2448, 0.5128, 0.0079], ["Si", 0.5197, 0.243, 0.0002], ["Si", 0.7333, 0.0365, 0.9952], ["Si", 0.4725, 0.7828, 0.0061], ["Si", 0.7774, 0.4781, 0.9953], ["O", 0.3462, 0.3448, 0.9006], ["N", 0.0933, 0.6344, 0.427], ["Al", 0.8796, 0.7469, 0.7673], ["Al", 0.4161, 0.2975, 0.547], ["N", 0.7801, 0.0957, 0.6681], ["B", 0.3826, 0.54, 0.7869], ["B", 0.8297, 0.2176, 0.6871], ["N", 0.9236, 0.0085, 0.4507], ["B", 0.3772, 0.1032, 0.7463], ["Al", 0.6961, 0.5934, 0.6094], ["N", 0.6421, 0.8454, 0.5489], ["B", 0.6967, 0.3077, 0.8801], ["N", 0.8141, 0.7077, 0.589], ["N", 0.8043, 0.9826, 0.9533], ["B", 0.7014, 0.0435, 0.6937], ["N", 0.9, 0.203, 0.7236], ["N", 0.2536, 0.6247, 0.6202], ["B", 0.994, 0.3038, 0.7337], ["B", 0.8503, 0.8543, 0.9572], ["O", 0.4894, 0.0675, 0.9132], ["N", 0.9872, 0.0332, 0.8922], ["O", 0.8619, 0.3943, 0.5315], ["O", 0.5191, 0.0689, 0.5903], ["Al", 0.3842, 0.0035, 0.6252], ["Al", 0.8607, 0.0759, 0.7578], ["N", 0.1485, 0.6158, 0.9824], ["N", 0.1585, 0.0622, 0.9682], ["N", 0.2875, 0.7683, 0.852], ["B", 0.0461, 0.1935, 0.8053], ["Al", 0.2631, 0.2285, 0.6835], ["O", 0.6761, 0.9368, 0.4853], ["N", 0.3059, 0.1548, 0.6367], ["Al", 0.2766, 0.5572, 0.6701], ["B", 0.0637, 0.6057, 0.8908], ["B", 0.8631, 0.688, 0.6268], ["B", 0.6056, 0.4884, 0.7644], ["N", 0.7451, 0.6944, 0.8025], ["O", 0.9397, 0.4259, 0.7312], ["O", 0.3809, 0.4113, 0.7935], ["N", 0.3953, 0.0094, 0.8494], ["N", 0.9293, 0.8883, 0.5238], ["B", 0.372, 0.3732, 0.9407], ["B", 0.3029, 0.2177, 0.5982], ["N", 0.1537, 0.5373, 0.707], ["Al", 0.8008, 0.4773, 0.699], ["N", 0.6208, 0.6876, 0.8805], ["B", 0.9871, 0.9546, 0.7964], ["Al", 0.8064, 0.0511, 0.9028], ["N", 0.4741, 0.3019, 0.956], ["B", 0.2506, 0.4323, 0.5143], ["B", 0.444, 0.4535, 0.4767], ["N", 0.6243, 0.0019, 0.7207], ["Al", 0.0209, 0.5748, 0.7374], ["N", 0.1849, 0.5951, 0.9078], ["N", 0.9276, 0.4968, 0.8192], ["B", 0.1964, 0.8628, 0.575], ["O", 0.2996, 0.7558, 0.4537], ["O", 0.7154, 0.5329, 0.9514], ["B", 0.4092, 0.8384, 0.948], ["O", 0.1011, 0.3038, 0.7021], ["N", 0.2954, 0.464, 0.9613], ["Al", 0.9534, 0.6399, 0.4655], ["Al", 0.5632, 0.204, 0.9187], ["B", 0.3069, 0.911, 0.7494], ["B", 0.8853, 0.6771, 0.6798], ["O", 0.77, 0.7615, 0.956], ["N", 0.822, 0.7373, 0.4479], ["O", 0.7998, 0.9878, 0.6026], ["O", 0.5687, 0.3049, 0.8712], ["N", 0.115, 0.217, 0.9143], ["B", 0.5241, 0.6139, 0.8709], ["Al", 0.4131, 0.7167, 0.6292], ["O", 0.2668, 0.3901, 0.6716], ["B", 0.0035, 0.7762, 0.5359], ["N", 0.9053, 0.9127, 0.7674], ["N", 0.81, 0.2276, 0.4514], ["B", 0.2313, 0.0415, 0.4451], ["N", 0.7262, 0.085, 0.795], ["N", 0.8824, 0.3824, 0.9716], ["N", 0.9424, 0.4704, 0.4523], ["Al", 0.2089, 0.4832, 0.5877], ["B", 0.2675, 0.8363, 0.8861], ["B", 0.1083, 0.1788, 0.9551], ["O", 0.4281, 0.6103, 0.6737], ["N", 0.7066, 0.4289, 0.6038], ["N", 0.46, 0.9285, 0.5108], ["O", 0.966, 0.1718, 0.4965], ["N", 0.1911, 0.9873, 0.4823], ["Al", 0.5958, 0.7227, 0.7737], ["Al", 0.9896, 0.5128, 0.544], ["O", 0.4451, 0.097, 0.7844], ["N", 0.7148, 0.1996, 0.6054], ["Al", 0.4321, 0.3725, 0.8494], ["N", 0.052, 0.2224, 0.8467], ["N", 0.324, 0.2272, 0.8323], ["B", 0.7692, 0.0873, 0.6231], ["B", 0.0575, 0.9398, 0.8669], ["N", 0.7322, 0.2037, 0.9031], ["N", 0.3615, 0.8849, 0.986], ["O", 0.7627, 0.4174, 0.876], ["Al", 0.8945, 0.3407, 0.481], ["N", 0.1495, 0.4523, 0.533], ["N", 0.2646, 0.8514, 0.7794], ["N", 0.0744, 0.6478, 0.8506], ["N", 0.5139, 0.4988, 0.4508], ["B", 0.5868, 0.7612, 0.5717], ["N", 0.2986, 0.9219, 0.5836], ["Al", 0.5026, 0.8933, 0.6995], ["Al", 0.3873, 0.8631, 0.8202], ["Al", 0.6458, 0.6858, 0.9358], ["B", 0.1606, 0.4142, 0.6957], ["B", 0.5961, 0.1703, 0.5817], ["Al", 0.7675, 0.5244, 0.8225], ["N", 0.794, 0.3279, 0.6673], ["N", 0.5771, 0.2584, 0.5502], ["N", 0.3558, 0.0089, 0.4334], ["N", 0.552, 0.8575, 0.8031], ["N", 0.0565, 0.9029, 0.8281], ["N", 0.3188, 0.169, 0.559], ["Al", 0.2153, 0.2857, 0.8745], ["B", 0.4181, 0.9928, 0.8916], ["O", 0.1459, 0.8871, 0.8953], ["O", 0.315, 0.3569, 0.5935], ["N", 0.0315, 0.6732, 0.7822], ["N", 0.8832, 0.6582, 0.7207], ["Al", 0.5359, 0.6022, 0.7115], ["O", 0.6519, 0.4406, 0.7989], ["N", 0.4325, 0.5401, 0.8624], ["B", 0.735, 0.3263, 0.6287], ["N", 0.3696, 0.4048, 0.5057], ["Al", 0.8224, 0.8814, 0.475], ["O", 0.0469, 0.5268, 0.5945], ["N", 0.9819, 0.6597, 0.5184], ["O", 0.1878, 0.4262, 0.8476], ["B", 0.3855, 0.114, 0.826], ["Al", 0.8455, 0.4617, 0.9215], ["N", 0.9704, 0.7253, 0.6496], ["Al", 0.7258, 0.3381, 0.5598], ["Al", 0.154, 0.7607, 0.812], ["Al", 0.3408, 0.8968, 0.4749], ["N", 0.502, 0.745, 0.9573], ["N", 0.6532, 0.4915, 0.7253], ["B", 0.0031, 0.6057, 0.8183], ["N", 0.4392, 0.8691, 0.6515], ["N", 0.5448, 0.6739, 0.5962], ["B", 0.7411, 0.0241, 0.829], ["N", 0.3762, 0.9837, 0.7256], ["N", 0.4959, 0.5804, 0.7676], ["N", 0.3664, 0.8844, 0.9104], ["Al", 0.2589, 0.5894, 0.8564], ["N", 0.5908, 0.1357, 0.4203], ["N", 0.9815, 0.8313, 0.9626], ["Al", 0.0452, 0.3875, 0.8255], ["N", 0.1429, 0.1153, 0.4195], ["N", 0.7861, 0.6129, 0.6569], ["O", 0.5708, 0.7597, 0.7218], ["N", 0.7462, 0.9505, 0.8608], ["Al", 0.8054, 0.8655, 0.5678], ["N", 0.3144, 0.2081, 0.7357], ["Al", 0.0652, 0.9542, 0.9379], ["Al", 0.6764, 0.8021, 0.8419], ["Al", 0.392, 0.0212, 0.5491], ["B", 0.0438, 0.1563, 0.8844], ["B", 0.2079, 0.56, 0.9464], ["Al", 0.588, 0.0071, 0.7759], ["B", 0.8902, 0.1345, 0.4643], ["Al", 0.0331, 0.0104, 0.4977], ["O", 0.6244, 0.1398, 0.9835], ["B", 0.59, 0.9056, 0.5129], ["O", 0.9951, 0.0883, 0.7908], ["N", 0.096, 0.7918, 0.5694], ["O", 0.9562, 0.5645, 0.9078], ["N", 0.0801, 0.293, 0.7779], ["Al", 0.269, 0.2943, 0.7819], ["O", 0.2841, 0.6033, 0.7994], ["Al", 0.087, 0.6811, 0.6134]]}, "structure_after_r2scan": {"lattice_angstrom": [[10.88, 0.0, 0.0], [0.0, 10.88, 0.0], [0.0, 0.0, 33.629]], "sites_fractional": [["Si", 0.0081, 0.0234, 0.406], ["Si", 0.2167, 0.2123, 0.3881], ["Si", 0.0093, 0.5082, 0.4082], ["Si", 0.2213, 0.7129, 0.4146], ["Si", 0.4833, 0.0292, 0.4057], ["Si", 0.7194, 0.2106, 0.4089], ["Si", 0.5584, 0.5508, 0.4067], ["Si", 0.7324, 0.7077, 0.4074], ["Si", 0.1169, 0.3805, 0.3633], ["Si", 0.3775, 0.1283, 0.3543], ["Si", 0.1213, 0.8662, 0.3698], ["Si", 0.3773, 0.6236, 0.369], ["Si", 0.6326, 0.3786, 0.368], ["Si", 0.869, 0.1242, 0.3628], ["Si", 0.6172, 0.8705, 0.3709], ["Si", 0.8727, 0.6157, 0.3625], ["Si", 0.9949, 0.2483, 0.3231], ["Si", 0.24, 0.9903, 0.3239], ["Si", 0.9981, 0.7491, 0.3252], ["Si", 0.2549, 0.5013, 0.3252], ["Si", 0.509, 0.2619, 0.3231], ["Si", 0.7428, 0.9918, 0.3259], ["Si", 0.4967, 0.7508, 0.326], ["Si", 0.7498, 0.495, 0.3226], ["Si", 0.125, 0.125, 0.2831], ["Si", 0.375, 0.375, 0.2831], ["Si", 0.125, 0.625, 0.2831], ["Si", 0.375, 0.875, 0.2831], ["Si", 0.625, 0.125, 0.2831], ["Si", 0.875, 0.375, 0.2831], ["Si", 0.625, 0.625, 0.2831], ["Si", 0.875, 0.875, 0.2831], ["Si", 0.0, 0.0, 0.2426], ["Si", 0.25, 0.25, 0.2426], ["Si", 0.0, 0.5, 0.2426], ["Si", 0.25, 0.75, 0.2426], ["Si", 0.5, 0.0, 0.2426], ["Si", 0.75, 0.25, 0.2426], ["Si", 0.5, 0.5, 0.2426], ["Si", 0.75, 0.75, 0.2426], ["Si", 0.125, 0.375, 0.2022], ["Si", 0.375, 0.125, 0.2022], ["Si", 0.125, 0.875, 0.2022], ["Si", 0.375, 0.625, 0.2022], ["Si", 0.625, 0.375, 0.2022], ["Si", 0.875, 0.125, 0.2022], ["Si", 0.625, 0.875, 0.2022], ["Si", 0.875, 0.625, 0.2022], ["Si", 0.0, 0.25, 0.1618], ["Si", 0.25, 0.0, 0.1618], ["Si", 0.0, 0.75, 0.1618], ["Si", 0.25, 0.5, 0.1618], ["Si", 0.5, 0.25, 0.1618], ["Si", 0.75, 0.0, 0.1618], ["Si", 0.5, 0.75, 0.1618], ["Si", 0.75, 0.5, 0.1618], ["Si", 0.125, 0.125, 0.1213], ["Si", 0.375, 0.375, 0.1213], ["Si", 0.125, 0.625, 0.1213], ["Si", 0.375, 0.875, 0.1213], ["Si", 0.625, 0.125, 0.1213], ["Si", 0.875, 0.375, 0.1213], ["Si", 0.625, 0.625, 0.1213], ["Si", 0.875, 0.875, 0.1213], ["Si", 0.998, 0.9999, 0.0786], ["Si", 0.249, 0.2492, 0.0805], ["Si", 0.9971, 0.5021, 0.0804], ["Si", 0.2513, 0.7479, 0.0832], ["Si", 0.5003, 0.0022, 0.0805], ["Si", 0.7539, 0.2491, 0.0803], ["Si", 0.5066, 0.4967, 0.0811], ["Si", 0.7531, 0.7504, 0.0776], ["Si", 0.1179, 0.3708, 0.0416], ["Si", 0.3751, 0.1278, 0.0395], ["Si", 0.1273, 0.8662, 0.0422], ["Si", 0.3809, 0.6262, 0.0446], ["Si", 0.6327, 0.376, 0.0392], ["Si", 0.8795, 0.1342, 0.0366], ["Si", 0.63, 0.8856, 0.0386], ["Si", 0.8816, 0.6246, 0.0353], ["Si", 0.9882, 0.2754, 0.9925], ["Si", 0.2549, 0.9889, 0.0015], ["Si", 0.04, 0.7224, 0.9951], ["Si", 0.2442, 0.508, 0.0073], ["Si", 0.5194, 0.239, 0.9991], ["Si", 0.732, 0.0333, 0.9948], ["Si", 0.4719, 0.78, 0.0055], ["Si", 0.7766, 0.4735, 0.9948], ["O", 0.3402, 0.3365, 0.9], ["N", 0.0928, 0.6316, 0.426], ["Al", 0.8749, 0.7344, 0.7666], ["Al", 0.4136, 0.2953, 0.5476], ["N", 0.7776, 0.0947, 0.6672], ["B", 0.3784, 0.5317, 0.7858], ["B", 0.8288, 0.2157, 0.6873], ["N", 0.9213, 0.0068, 0.4501], ["B", 0.3761, 0.0955, 0.7461], ["Al", 0.6955, 0.5944, 0.6086], ["N", 0.6425, 0.8456, 0.5474], ["B", 0.6919, 0.3, 0.8792], ["N", 0.8141, 0.7103, 0.5886], ["N", 0.801, 0.9768, 0.9532], ["B", 0.7003, 0.0403, 0.6929], ["N", 0.898, 0.1949, 0.7234], ["N", 0.2546, 0.6208, 0.6198], ["B", 0.9937, 0.2943, 0.7343], ["B", 0.8482, 0.8486, 0.9566], ["O", 0.4834, 0.059, 0.913], ["N", 0.9833, 0.0244, 0.8909], ["O", 0.8622, 0.3906, 0.5316], ["O", 0.5213, 0.0665, 0.5903], ["Al", 0.3784, 0.9972, 0.6267], ["Al", 0.856, 0.065, 0.7569], ["N", 0.1476, 0.6109, 0.9819], ["N", 0.159, 0.0575, 0.9667], ["N", 0.2832, 0.76, 0.8509], ["B", 0.0429, 0.1816, 0.8041], ["Al", 0.2584, 0.2218, 0.6833], ["O", 0.6729, 0.9339, 0.4827], ["N", 0.3008, 0.1486, 0.6362], ["Al", 0.279, 0.5496, 0.6695], ["B", 0.0598, 0.5977, 0.8906], ["B", 0.8607, 0.6906, 0.6266], ["B", 0.6021, 0.4797, 0.7638], ["N", 0.7412, 0.6833, 0.8018], ["O", 0.9415, 0.4167, 0.732], ["O", 0.3774, 0.403, 0.7924], ["N", 0.3899, 0.0012, 0.8489], ["N", 0.9286, 0.886, 0.5233], ["B", 0.369, 0.366, 0.9396], ["B", 0.301, 0.2113, 0.5977], ["N", 0.1543, 0.531, 0.706], ["Al", 0.8017, 0.4744, 0.7005], ["N", 0.6178, 0.6773, 0.8798], ["B", 0.9823, 0.943, 0.7951], ["Al", 0.8024, 0.0436, 0.9022], ["N", 0.4723, 0.2962, 0.9548], ["B", 0.2494, 0.4323, 0.5141], ["B", 0.445, 0.4552, 0.4776], ["N", 0.6274, 0.9974, 0.7209], ["Al", 0.022, 0.5645, 0.7368], ["N", 0.1821, 0.5878, 0.907], ["N", 0.9243, 0.4874, 0.8193], ["B", 0.1959, 0.86, 0.5752], ["O", 0.3003, 0.7539, 0.4528], ["O", 0.7135, 0.5262, 0.9514], ["B", 0.4072, 0.8314, 0.947], ["O", 0.1011, 0.2963, 0.7011], ["N", 0.2933, 0.4574, 0.9608], ["Al", 0.9523, 0.6352, 0.4665], ["Al", 0.5588, 0.1951, 0.9173], ["B", 0.308, 0.9023, 0.7483], ["B", 0.8829, 0.6691, 0.6793], ["O", 0.7696, 0.7547, 0.9542], ["N", 0.8244, 0.7353, 0.4476], ["O", 0.8023, 0.9892, 0.6016], ["O", 0.564, 0.2952, 0.87], ["N", 0.106, 0.2117, 0.9136], ["B", 0.5202, 0.6042, 0.8704], ["Al", 0.4146, 0.712, 0.6286], ["O", 0.2681, 0.3834, 0.6712], ["B", 0.0018, 0.7728, 0.5365], ["N", 0.9015, 0.9006, 0.7657], ["N", 0.8069, 0.2261, 0.4512], ["B", 0.2302, 0.0376, 0.4444], ["N", 0.7237, 0.077, 0.7949], ["N", 0.8816, 0.3778, 0.9714], ["N", 0.9413, 0.4664, 0.4518], ["Al", 0.208, 0.48, 0.588], ["B", 0.2621, 0.8267, 0.8853], ["B", 0.1066, 0.1742, 0.9546], ["O", 0.4306, 0.6029, 0.6724], ["N", 0.7104, 0.4299, 0.6034], ["N", 0.459, 0.9278, 0.5104], ["O", 0.9646, 0.1697, 0.4957], ["N", 0.187, 0.9824, 0.4806], ["Al", 0.5919, 0.7143, 0.7734], ["Al", 0.9892, 0.5098, 0.5453], ["O", 0.4428, 0.0896, 0.7844], ["N", 0.7173, 0.2005, 0.6047], ["Al", 0.4279, 0.3632, 0.8482], ["N", 0.0486, 0.2122, 0.8455], ["N", 0.3194, 0.2188, 0.8317], ["B", 0.7694, 0.0877, 0.6225], ["B", 0.0523, 0.9297, 0.8658], ["N", 0.729, 0.1966, 0.902], ["N", 0.3604, 0.8802, 0.9852], ["O", 0.7566, 0.4116, 0.8753], ["Al", 0.8944, 0.3372, 0.4815], ["N", 0.1483, 0.4495, 0.5333], ["N", 0.2627, 0.8422, 0.7779], ["N", 0.069, 0.639, 0.8503], ["N", 0.5174, 0.5007, 0.452], ["B", 0.5874, 0.7609, 0.5705], ["N", 0.2999, 0.9168, 0.5834], ["Al", 0.5068, 0.8866, 0.6991], ["Al", 0.384, 0.8551, 0.8195], ["Al", 0.6438, 0.6788, 0.9351], ["B", 0.1606, 0.4074, 0.695], ["B", 0.5966, 0.1696, 0.5819], ["Al", 0.7623, 0.5145, 0.8226], ["N", 0.7983, 0.3278, 0.6672], ["N", 0.5759, 0.2575, 0.5503], ["N", 0.3559, 0.0063, 0.4332], ["N", 0.5484, 0.849, 0.8026], ["N", 0.0513, 0.8922, 0.827], ["N", 0.3188, 0.1638, 0.5585], ["Al", 0.2098, 0.2771, 0.8737], ["B", 0.4126, 0.9843, 0.8909], ["O", 0.1412, 0.8772, 0.8942], ["O", 0.3129, 0.3527, 0.5925], ["N", 0.0287, 0.663, 0.7815], ["N", 0.8808, 0.6416, 0.7199], ["Al", 0.5372, 0.5946, 0.7105], ["O", 0.6476, 0.4315, 0.7985], ["N", 0.4289, 0.5308, 0.861], ["B", 0.7392, 0.3287, 0.6288], ["N", 0.3685, 0.4036, 0.5055], ["Al", 0.8211, 0.8783, 0.4756], ["O", 0.0468, 0.5235, 0.5952], ["N", 0.9809, 0.6562, 0.5189], ["O", 0.1832, 0.4179, 0.8467], ["B", 0.3819, 0.1063, 0.8257], ["Al", 0.8414, 0.4544, 0.9208], ["N", 0.9693, 0.7199, 0.65], ["Al", 0.7249, 0.3339, 0.5607], ["Al", 0.1516, 0.7517, 0.8106], ["Al", 0.3375, 0.8946, 0.4756], ["N", 0.5014, 0.7402, 0.9568], ["N", 0.6512, 0.4823, 0.7249], ["B", 0.9991, 0.597, 0.8177], ["N", 0.4409, 0.8637, 0.6512], ["N", 0.5439, 0.672, 0.5941], ["B", 0.738, 0.015, 0.8287], ["N", 0.3795, 0.9755, 0.7254], ["N", 0.4918, 0.5727, 0.7664], ["N", 0.3616, 0.8745, 0.9095], ["Al", 0.2554, 0.5802, 0.8551], ["N", 0.5951, 0.127, 0.4147], ["N", 0.9803, 0.8273, 0.9619], ["Al", 0.0423, 0.3765, 0.8243], ["N", 0.1429, 0.1111, 0.418], ["N", 0.7804, 0.616, 0.656], ["O", 0.5728, 0.752, 0.7214], ["N", 0.7428, 0.9411, 0.8606], ["Al", 0.8043, 0.8661, 0.5677], ["N", 0.3117, 0.1989, 0.7351], ["Al", 0.0645, 0.9497, 0.9365], ["Al", 0.6738, 0.7926, 0.8413], ["Al", 0.3992, 0.0187, 0.5509], ["B", 0.0388, 0.1482, 0.8836], ["B", 0.206, 0.5528, 0.9454], ["Al", 0.5849, 0.9991, 0.7758], ["B", 0.8877, 0.1325, 0.4639], ["Al", 0.0305, 0.0079, 0.4976], ["O", 0.6239, 0.1361, 0.9829], ["B", 0.5891, 0.9042, 0.5116], ["O", 0.9909, 0.077, 0.7896], ["N", 0.0946, 0.7892, 0.5698], ["O", 0.9535, 0.5561, 0.9081], ["N", 0.0773, 0.2815, 0.7768], ["Al", 0.2665, 0.2851, 0.7811], ["O", 0.2787, 0.5943, 0.7982], ["Al", 0.0876, 0.6772, 0.6143]]}, "definitions": "The barrier for holes is the channel's valence edge less the insulator's, and that for electrons is the insulator's conduction edge less the channel's. By our own rule, the glass's valence edge passes over one filled level for every 20 anions, which in oxides usually puts it 0.2 to 0.7 eV under the highest, and with nitrogen can put it further. Its conduction edge passes over up to as many empty levels that are spread over fewer than ten atoms.", "run_times": ["r²SCAN and HSE06 on the channel's crystal in our DFT code (8 atoms): 26 s on 16 vCPUs (Intel Xeon).", "melt, quench and vibrations of the glass with PET-MAD, 6 runs (139 atoms): 1,760 to 4,435 s each on 4 vCPUs (AMD EPYC, Intel Xeon).", "r²SCAN relaxation of the glass in our DFT code, 6 runs (139 atoms): 171 to 433 s each on 16 vCPUs (AMD EPYC, Intel Xeon).", "levels of the glass in our DFT code, once with HSE06 and twice with dielectric-dependent PBE0, 6 runs (139 atoms): 123 to 656 s each on 16 vCPUs (AMD EPYC, Intel Xeon).", "melt and quench of the insulator on the channel with PET-MAD, 10 runs (264 atoms): 1,373 to 1,702 s each on 16 vCPUs (AMD EPYC, Intel Xeon).", "r²SCAN relaxation of the stack in our DFT code, 10 runs (264 atoms): 94 to 337 s each on 16 vCPUs (AMD EPYC, Intel Xeon)."]}